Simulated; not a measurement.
{"formula": "C6H12N10O3", "space_group": "P-1", "property": "relaxed structure and formation energy", "method": {"name": "r²SCAN+rVV10", "program": "dft", "known_error": "On molecular and organic crystals with hydrogen in our tests, none with a Hubbard U, it put 14 formation energies 0.1 eV per atom below their measured enthalpies, and made volumes 5% too small, on average. Its competing phases and elements may have used any of our builds. Put on one zero, their energies agreed within 0.13 meV per atom in nine of ten, but about one magnetic run in fifty ended in another state."}, "notes": ["DFT took every step of the relaxation. No distortion of lower symmetry was looked for, except any that an order of spins or orbitals brings, so the crystal may be unstable against one.", "The hull is built from a list of measured and predicted phases of these elements, in the same method. Most of those were relaxed by a learned potential and then loosely by DFT, which in a few left the potential's cell as it was.", "The formation energy leaves out zero-point energy, which matters with so much hydrogen, and in our tests those of compounds rich in N–H bonds lay 0.06 to 0.19 eV per atom below their measured enthalpies.", "The cohesive energy is relative to free atoms, and not to free molecules.", "An organic compound can lie far above the hull and still keep, since its bonds change only over high barriers.", "The groups are judged by their atoms' distances, and leave out bonds to metals.", "A label such as C1 counts that element's sites, in the structure's order.", "The formation energy is relative to graphite, H₂ molecules, O₂ molecules and N₂ molecules.", "Our list of phases has no other structure of this formula, so none was compared.", "In a crystal of molecules, the gap in r²SCAN+rVV10 was typically 35 to 45% narrower than by G₀W₀ in our tests."], "caution": "Some of these results are doubtful; see the notes after them.", "values": {"formation_energy_eV_per_atom": -0.322, "energy_above_hull_meV_per_atom": 129, "cohesive_energy_eV_per_atom": 4.54, "band_gap_eV": 4.08, "gap_is_direct": false, "least_direct_gap_eV": 4.11, "density_g_per_cm3": 1.61, "volume_Å3_per_atom": 9.08, "magnetic_order": "none", "covalent_groups_of_non_metals_per_formula_unit": {"C3H7N6": 1, "C3H3N4O2": 1, "H2O": 1}, "dimensions_of_bonding": 0, "is_polar": false, "nearest_neighbours_Å": {"H–O": 0.98, "H–N": 1.01, "C–H": 1.08, "C–O": 1.23, "N–N": 1.29, "C–N": 1.32}, "neighbours": {"C1, C2 and C5": "3 N at 1.32 to 1.36 Å", "C3": "1 H at 1.08 Å and 2 N at 1.32 and 1.34 Å (N–C–N 109°)", "C4": "2 H at 1.09 Å (109° apart), 1 N at 1.45 Å and 1 C at 1.53 Å (N–C–C 113°)", "C6": "2 O at 1.23 and 1.27 Å (127° apart) and 1 C at 1.53 Å", "H1, H6 and H7": "1 C at 1.08 to 1.09 Å", "H2": "1 N at 1.01 Å, facing 1 N at 2.33 Å (N–H···N 157°)", "H3 and H8": "1 N at 1.02 Å, facing 1 O at 1.87 to 2.00 Å (N–H···O 125 to 166°)", "H4": "1 N at 1.05 Å, facing 1 O at 1.65 Å (N–H···O 165°)", "H5": "1 O at 0.98 Å, facing 1 O at 1.75 Å (O–H···O 170°)", "H9": "1 O at 0.99 Å, facing 1 O at 1.74 Å (O–H···O 173°)", "H10, H11 and H12": "1 N at 1.02 to 1.03 Å, facing 1 N at 1.89 to 1.91 Å (N–H···N 162 to 177°)", "O1": "2 H at 0.98 and 0.99 Å (104° apart)", "O2 and O3": "1 C at 1.23 to 1.27 Å", "N1": "1 C at 1.32 Å and 1 N at 1.35 Å (C–N–N 105°)", "N2": "1 N at 1.34 Å and 2 C at 1.34 and 1.45 Å", "N3": "1 H at 1.05 Å and 2 C at 1.36 Å (C–N–C 119°)", "N4 and N6": "2 N at 1.29 to 1.35 Å (106 to 111° apart)", "N5 and N8": "2 C at 1.33 to 1.35 Å (116° apart)", "N7, N9 and N10": "2 H at 1.01 to 1.03 Å (117 to 119° apart) and 1 C at 1.32 to 1.33 Å"}, "lowest_mixture_of_other_formulas": [{"formula": "NH4CH2O2N", "space_group": "Ibam", "share_of_atoms": 0.532, "formation_energy_eV_per_atom": -0.731, "structure_is_from": "the Materials Project"}, {"formula": "C3H6N6", "space_group": "P2_1/c", "share_of_atoms": 0.242, "formation_energy_eV_per_atom": -0.23}, {"formula": "N2", "space_group": "P4_2/mnm", "share_of_atoms": 0.129, "formation_energy_eV_per_atom": -0.047, "structure_is_from": "the Materials Project"}, {"formula": "C", "share_of_atoms": 0.097}], "energy_above_that_mixture_meV_per_atom": 129}, "measured": ["The calculation began from the structure of COD 7215699 (doi:10.1039/c4ce00259h).", "Measured: volume 9.40 Å³/atom (296 K, diffraction)."], "structure": {"cell": {"a": 5.471, "b": 8.903, "c": 12.302, "alpha": 93.16, "beta": 77.69, "gamma": 75.37}, "sites": [["C", "2i", 0.0853, 0.281, 0.4278], ["C", "2i", 0.1028, 0.1193, 0.5642], ["C", "2i", 0.2025, 0.6459, 0.0813], ["C", "2i", 0.0812, 0.7509, 0.9077], ["C", "2i", 0.2758, 0.6816, 0.4306], ["C", "2i", 0.2524, 0.8641, 0.9006], ["H", "2i", -0.1081, 0.8121, 0.8947], ["H", "2i", 0.1186, 0.4183, 0.3004], ["H", "2i", 0.1377, 0.9785, 0.6886], ["H", "2i", 0.2341, 0.8431, 0.3107], ["H", "2i", 0.3022, 0.9241, 0.1286], ["H", "2i", 0.1725, 0.6525, 0.8426], ["H", "2i", 0.4026, 0.6501, 0.0621], ["H", "2i", 0.3851, 0.2572, 0.2918], ["H", "2i", 0.4446, -0.0022, 0.2042], ["H", "2i", 0.4146, 0.9472, 0.581], ["H", "2i", 0.3773, 0.4812, 0.5871], ["H", "2i", 0.402, 0.3678, 0.6992], ["O", "2i", 0.3031, 0.9465, 0.2073], ["O", "2i", 0.2986, 0.9178, 0.9863], ["O", "2i", 0.3334, 0.8917, 0.8013], ["N", "2i", 0.0771, 0.6004, 0.1719], ["N", "2i", 0.037, 0.6926, 0.0159], ["N", "2i", 0.1472, 0.8033, 0.3841], ["N", "2i", 0.1952, 0.3233, 0.9334], ["N", "2i", 0.1627, 0.6374, 0.5255], ["N", "2i", 0.1689, 0.3779, 0.8403], ["N", "2i", 0.2057, 0.3241, 0.3339], ["N", "2i", 0.2237, 0.1592, 0.4692], ["N", "2i", 0.2204, 1.0014, 0.6115], ["N", "2i", 0.4823, 0.3915, 0.6215]], "relaxed_in": "r²SCAN+rVV10", "before_relaxation": {"source": "a measured one from the Crystallography Open Database", "space_group": "P-1", "cell": {"a": 5.163, "b": 9.557, "c": 12.229, "alpha": 87.33, "beta": 83.82, "gamma": 76.46}, "sites": [["C", "2i", 0.0699, 0.2856, 0.4361], ["C", "2i", 0.109, 0.1128, 0.5707], ["C", "2i", 0.1691, 0.5718, 0.0922], ["C", "2i", 0.1784, 0.6985, 0.9144], ["C", "2i", 0.2704, 0.6952, 0.4276], ["C", "2i", 0.3226, 0.8203, 0.9015], ["H", "2i", 0.039, 0.723, 0.872], ["H", "2i", 0.0911, 0.4157, 0.3139], ["H", "2i", 0.1668, 0.9645, 0.6801], ["H", "2i", 0.2, 0.8534, 0.3214], ["H", "2i", 0.249, 0.945, 0.124], ["H", "2i", 0.309, 0.618, 0.897], ["H", "2i", 0.3183, 0.498, 0.0738], ["H", "2i", 0.3281, 0.2918, 0.313], ["H", "2i", 0.36, 0.026, 0.183], ["H", "2i", 0.3914, 0.9495, 0.5909], ["H", "2i", 0.41, 0.4478, 0.5948], ["H", "2i", 0.4361, 0.3315, 0.6811], ["O", "2i", 0.2348, 0.9744, 0.1976], ["O", "2i", 0.3148, 0.8965, 0.9804], ["O", "2i", 0.436, 0.8336, 0.8067], ["N", "2i", 0.0281, 0.5882, 0.1849], ["N", "2i", 0.0623, 0.6804, 0.0265], ["N", "2i", 0.133, 0.8188, 0.3812], ["N", "2i", 0.1442, 0.2363, 0.9172], ["N", "2i", 0.1681, 0.64, 0.5198], ["N", "2i", 0.1736, 0.2921, 0.8175], ["N", "2i", 0.1754, 0.337, 0.3434], ["N", "2i", 0.2154, 0.1618, 0.4771], ["N", "2i", 0.2372, 0.9954, 0.6196], ["N", "2i", 0.4993, 0.3686, 0.6217]]}}, "notes_on_the_results": {"notes": ["The crystal's relaxation moved far from the starting structure.", "Its cell's b ends 7% shorter than in the measured structure from which it began. The calculation leaves out thermal and zero-point expansion.", "The strongest bonds, judged by their lengths, form separate C₃H₇N₆, C₃H₃O₂N₄ and H₂O groups, and the shortest contact between those is H–O at 1.65 Å. Between atoms other than H it is O–N at 2.67 Å.", "Started from a learned potential's guess instead, DFT ends with 56 of the 62 atoms over 0.15 Å from the places that are given, by up to 1.80 Å for H, in a cell that is strained by up to 7%. That is 129 meV lower for all 62 atoms together, though on another k-mesh.", "No moments survive from a start with parallel spins.", "The band gap is indirect, from the zone-boundary point k = (0.5, 0.5, 0) to Γ. The least direct gap lies at Γ. Here k is in the reciprocal axes of the conventional cell."]}, "run_times": {"relaxation_and_ground_state": ["The learned potential PET-MAD, first guess at the structure, which DFT may not use (62 atoms): 98 s on 4 vCPUs (AMD EPYC).", "r²SCAN+rVV10 single point, 2 runs (62 atoms, spin-polarised): 11 s (18 k-points) and 19 s (16 k-points) on 16 vCPUs.", "r²SCAN+rVV10 relaxation, 7 runs (62 atoms): from 10 s (16 k-points, 2 steps) to 62 s (20 k-points, 14 steps) on 16 vCPUs, summing to 3.2 min.", "r²SCAN+rVV10 single point with band energies, 2 runs (62 atoms, 20 k-points): 27 s (bands at 81 k-points) and 29 s (bands at 39 k-points) on 16 vCPUs.", "Together these used 81 vCPU-minutes."]}}